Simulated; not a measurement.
{"subject": "Diffusion of P in place of Si, with one Si vacancy, along the coincidence interface of tetragonal MoSi2(110) with O-terminated α-quartz SiO2(0001)", "series": ["Vacancies, alone or with a guest, diffusing along the coincidence interface of tetragonal MoSi2(110) with O-terminated α-quartz SiO2(0001), in which the moving element changes", "Diffusion of P in place of Si, with one Si vacancy, along interfaces of MoSi2 (C11b), in which the liner or cap changes"], "method": "Plane-wave PAW r²SCAN, at a cutoff of 540 eV, with no spin–orbit coupling, zero-point energy, tunnelling or entropy. The periodic cell has 260 sites and one defect, 13.6 Å from its images. Its size is fixed, as are the atoms at its second interface, 11.6 Å away. The perfect crystal's cell has 81 sites, and meshes that are about as dense. The perfect crystal's lowest form was also relaxed in r²SCAN in a cell of 432 sites. That changes its lowest energy by -0.36 eV in r²SCAN, -0.28 eV in PBEsol and -0.29 eV in RPBE, and the segregation energies count from there. The perfect crystal's barriers are still the smaller cell's. A learned potential proposed the defect's forms and the hops between them, some of several atoms at once, from 4.5 Å into the MoSi2, where heights are negative, to 1.0 Å beyond the interface. Any Si site of the SiO2 in that zone counted as the wire's do. The guest wasn't tried on the other sites of the SiO2 or inside that, where it may lie lower. An optimiser of ours then relaxed on r²SCAN's forces the forms that might be lowest, and the forms and saddles of the lowest routes, aiming at 0.03 eV/Å, on 2 k-points and with a Gaussian smearing of 0.25 eV. Those runs had no spin. It passed by those of the host's hops that the potential, corrected by the case's DFT results, put about 0.3 eV or more under their route's top. For some lesser hop it found only a path that stays under the route's top, and no saddle. Hops in which atoms pass from site to site in a ring round the cell, or that take an antisite about half its width from the rest of the defect, were left out. Each relaxed hop was traced from end to end, in steps that move no atom by more than about 1 Å, so a short one may have no points but its ends and its top. No frequencies were calculated. Each energy is a single point on 16 k-points, with a search for lower electronic states, extrapolated from a smearing of 0.15 eV. There the program solves a few k-points and interpolates to the rest, and the search's trials take a coarser mesh. The other methods are such single points on r²SCAN's deciding structures, on 16 k-points, scaled to their own volume of MoSi2: PBEsol (510 eV, lengths × 0.9978) and RPBE (510 eV, lengths × 1.0101). Lengths, charges and moments are r²SCAN's. A route is a chain of hops that carries P on without end, at least partly along the named direction, and its migration barrier is its highest point over that defect's lowest form. A guest and its vacancy or extra atom travel together, within about half the cell's width, so routes on which they part are left out. Of the host's atoms only Si was sent from site to site, so forms and routes with antisites weren't sought, though any that turned up count. They could raise or lower the barrier. Each migration barrier counts from the lowest state in its own cell, so where the interface binds the mover it can have a higher one than the crystal and still carry more.", "known_errors": "In random cases without a gap, a second search, twice as hard and on another potential, changed the easiest direction's value by 0.03 eV on average (2% of the mean value), and by over 0.1 eV in 4 of 32, and the other direction's by 0.02 eV on average (1% of the mean value), and by over 0.1 eV in 3 of 32. In tests, mostly of metals' grain boundaries, a new search in a cell of about twice the area changed the easiest direction's value by 0.15 eV on average (8% of the mean value), and by over 0.1 eV in 7 of 12, and the other direction's by 0.13 eV on average (6% of the mean value), and by over 0.1 eV in 3 of 11. One ordered boundary or interface at 0 K isn't a real one, which is more disordered and has many routes. In MoSi2 and WSi2 a defect's energy can converge slowly with the cell's size. So a weak binding's sign may differ at a lower coverage. ", "lab_check": "This sort missed its lab check, of activation energies along wires' interfaces. Differences between liners or caps were off by 0.39 eV, or 128% of their measured size. Real liners and caps are often amorphous, and ours are crystals.", "clean_interface": {"method": "r²SCAN", "surface_cells_of_wire_and_partner": [9, 7], "angle_between_their_shortest_lattice_vectors_deg": 19.0, "wire_strain_percent": 0, "partner_principal_strains_percent": [4.4, 4.0], "wire_thickness_A": 11.6, "partner_thickness_A": 11.3, "wire_atoms_in_a_full_layer": 27, "wire_atoms_added_at_the_interface": 6, "wires_outer_layers": [{"atoms": 6, "spacing_from_the_partners_first_layer_A": 0.84}, {"atoms": 27, "spacing_from_the_partners_first_layer_A": 2.99}], "pairs_across_the_interface": {"Mo-O": {"shortest_A": 1.95, "within_2.64_A": {"pairs_per_nm2": 2.5, "mean_A": 2.26}}, "Mo-Si": {"shortest_A": 3.43}, "Si-O": {"shortest_A": 1.62, "within_2.12_A": {"pairs_per_nm2": 7.5, "mean_A": 1.64}}, "Si-Si": {"shortest_A": 2.95}}, "work_of_parting_one_layer_within_the_wire_J_m2": 3.98, "partner": "Every layer of it has distorted, by 0.36 to 0.96 Å.", "found_by": "learned potentials' searches over translations and the number of the wire's formula units, with the lowest forms relaxed in r²SCAN. The orientation and termination were chosen, and the interface was kept sharp.", "antisites": "The clean interface already has Mo on a site of the crystal's Si (1.3 Å from the plane). Sites here are named by their atoms in the clean cell. So a guest or vacancy in such an atom's place is really on the other sublattice, and its binding includes that antisite's removal, while the other element in its place restores the crystal's order."}, "in_the_perfect_crystal": [{"defect": "P in place of Si, with one Si vacancy", "searched": {"PET-MAD": {"starts": 42, "forms": 12, "paths": 32}, "r²SCAN": {"forms": 6, "paths": 5}}, "forms": [{"form": "A", "P": {"neighbours_A": {"Mo": [2.52, 2.52, 2.52, 2.52, 2.79], "Si": [2.74, 2.74, 2.74, 2.74, 3.22, 3.22, 3.22, 3.22]}, "next_atom_beyond_those_A": 3.94, "Voronoi_volume_A3": 15.0, "from_the_nearest_Si_site_A": 0.2, "Bader_charge_e": -0.76}, "emptiest_Si_site_before_it_was_emptied": {"neighbours_A": {"Si": [2.58, 2.63, 2.63, 2.63, 2.63, 3.2, 3.2, 3.2, 3.2], "Mo": [2.6, 2.6, 2.6, 2.6, 2.62]}, "next_atom_beyond_those_A": 4.11, "Voronoi_volume_A3": 13.4}, "nearest_atom_to_that_site_now_A": 2.37, "P_to_that_A": 2.37, "over_the_lowest_form_eV": {"r²SCAN": 0.0}}, {"form": "B", "P": {"neighbours_A": {"Mo": [2.5, 2.59, 2.59, 2.62, 2.68], "Si": [2.62, 2.62, 2.62, 2.75, 3.06, 3.06, 3.3, 3.3]}, "next_atom_beyond_those_A": 4.05, "Voronoi_volume_A3": 14.7, "from_the_nearest_Si_site_A": 0.12, "Bader_charge_e": -0.73}, "emptiest_Si_site_before_it_was_emptied": {"neighbours_A": {"Si": [2.58, 2.63, 2.63, 2.63, 2.63, 3.2, 3.2, 3.2, 3.2], "Mo": [2.6, 2.6, 2.6, 2.6, 2.62]}, "next_atom_beyond_those_A": 4.11, "Voronoi_volume_A3": 13.4}, "nearest_atom_to_that_site_now_A": 2.45, "P_to_that_A": 2.52, "over_the_lowest_form_eV": {"r²SCAN": 0.2}}, {"form": "C", "P": {"neighbours_A": {"Mo": [2.52, 2.56, 2.56, 2.56, 2.62], "Si": [2.59, 2.67, 2.67, 2.67, 2.78, 3.22, 3.22, 3.23, 3.23]}, "next_atom_beyond_those_A": 4.09, "Voronoi_volume_A3": 13.5, "from_the_nearest_Si_site_A": 0.02, "Bader_charge_e": -0.75}, "emptiest_Si_site_before_it_was_emptied": {"neighbours_A": {"Si": [2.58, 2.63, 2.63, 2.63, 2.63, 3.2, 3.2, 3.2, 3.2], "Mo": [2.6, 2.6, 2.6, 2.6, 2.62]}, "next_atom_beyond_those_A": 4.11, "Voronoi_volume_A3": 13.4}, "nearest_atom_to_that_site_now_A": 2.44, "P_to_that_A": 4.53, "over_the_lowest_form_eV": {"r²SCAN": 0.26}}, {"form": "D", "P": {"neighbours_A": {"Mo": [2.55, 2.55, 2.57, 2.57, 2.62], "Si": [2.59, 2.67, 2.67, 2.7, 2.7]}, "next_atom_beyond_those_A": 3.19, "Voronoi_volume_A3": 13.5, "from_the_nearest_Si_site_A": 0.03, "Bader_charge_e": -0.76}, "emptiest_Si_site_before_it_was_emptied": {"neighbours_A": {"Si": [2.58, 2.63, 2.63, 2.63, 2.63, 3.2, 3.2, 3.2, 3.2], "Mo": [2.6, 2.6, 2.6, 2.6, 2.62]}, "next_atom_beyond_those_A": 4.11, "Voronoi_volume_A3": 13.4}, "nearest_atom_to_that_site_now_A": 2.46, "P_to_that_A": 5.24, "over_the_lowest_form_eV": {"r²SCAN": 0.28}}, {"form": "E", "P": {"neighbours_A": {"Si": [2.33, 2.33], "Mo": [2.37, 2.37]}, "next_atom_beyond_those_A": 2.8, "Voronoi_volume_A3": 16.2, "from_the_nearest_Si_site_A": 1.42, "Bader_charge_e": -0.96}, "emptiest_Si_site_before_it_was_emptied": {"neighbours_A": {"Si": [2.58, 2.63, 2.63, 2.63, 2.63, 3.2, 3.2, 3.2, 3.2], "Mo": [2.6, 2.6, 2.6, 2.6, 2.62]}, "next_atom_beyond_those_A": 4.11, "Voronoi_volume_A3": 13.4}, "nearest_atom_to_that_site_now_A": 1.43, "P_to_that_A": 1.43, "over_the_lowest_form_eV": {"r²SCAN": 0.72}}], "main_hops": [{"hop": 1, "between_forms": ["B", "E"], "atoms_that_move_A": [["P", 1.32]], "P_at_the_top": {"neighbours_A": {"Mo": [2.33, 2.38, 2.66], "Si": [2.36, 2.48, 2.86]}, "next_atom_beyond_those_A": 2.99, "Voronoi_volume_A3": 16.2, "Bader_charge_e": -0.74}, "top_over_its_two_ends_eV": {"r²SCAN": [0.57, 0.04]}, "top_over_the_lowest_form_eV": {"r²SCAN": 0.76}}, {"hop": 2, "between_forms": ["B", "C"], "atoms_that_move_A": [["Si", 2.29]], "Si_at_the_top": {"neighbours_A": {"Mo": [2.36, 2.36], "Si": [2.55, 2.56, 2.65, 2.65]}, "next_atom_beyond_those_A": 3.15, "Voronoi_volume_A3": 16.5, "Bader_charge_e": 0.09}, "top_over_its_two_ends_eV": {"r²SCAN": [0.57, 0.5]}, "top_over_the_lowest_form_eV": {"r²SCAN": 0.76}}, {"hop": 3, "between_forms": ["D", "one that isn't listed"], "atoms_that_move_A": [["Si", 2.33]], "Si_at_the_top": {"neighbours_A": {"Mo": [2.36, 2.36], "Si": [2.55, 2.55, 2.63, 2.65]}, "next_atom_beyond_those_A": 3.16, "Voronoi_volume_A3": 16.4, "Bader_charge_e": 0.09}, "top_over_the_lowest_form_eV": {"r²SCAN": 0.82}}, {"hop": 4, "between_forms": ["D", "C"], "atoms_that_move_A": [["Si", 2.34]], "Si_at_the_top": {"neighbours_A": {"Mo": [2.36, 2.37], "Si": [2.48, 2.48, 2.7, 2.72]}, "next_atom_beyond_those_A": 3.06, "Voronoi_volume_A3": 16.4, "Bader_charge_e": 0.07}, "top_over_its_two_ends_eV": {"r²SCAN": [0.57, 0.59]}, "top_over_the_lowest_form_eV": {"r²SCAN": 0.86}}], "lowest_route_in_any_direction": {"hops_in_a_repeat": 16, "repeat_A": 3.2, "highest_hop": 4, "migration_barrier_eV": {"r²SCAN": 0.86, "PBEsol": 0.82, "RPBE": 0.77}}}], "at_the_interface": [{"defect": "P in place of Si, with one Si vacancy", "searched": {"PET-MAD": {"starts": 292, "forms": 306, "paths": 300}, "r²SCAN": {"forms": 51, "paths": 18, "further_tops_looked_at": 25}}, "forms": [{"form": "A", "P": {"height_A": -1.8, "neighbours_A": {"Mo": [2.49, 2.51, 2.57, 2.65, 2.75], "Si": [2.59, 2.78]}, "next_atom_beyond_those_A": 3.09, "Voronoi_volume_A3": 18.6, "from_the_nearest_Si_site_A": 0.09, "Bader_charge_e": -0.85}, "emptiest_Si_site_before_it_was_emptied": {"height_A": -1.71, "neighbours_A": {"Si": [2.5, 2.62, 2.63, 2.63, 2.8], "Mo": [2.58, 2.59, 2.6, 2.63]}, "next_atom_beyond_those_A": 3.21, "Voronoi_volume_A3": 15.9}, "nearest_atom_to_that_site_now_A": 2.45, "P_to_that_A": 2.45, "over_the_lowest_form_eV": {"r²SCAN": 0.0}}, {"form": "B", "P": {"height_A": -1.82, "neighbours_A": {"Mo": [2.48, 2.5, 2.55, 2.59, 2.81], "Si": [2.56, 2.81, 3.06]}, "next_atom_beyond_those_A": 3.2, "Voronoi_volume_A3": 17.1, "from_the_nearest_Si_site_A": 0.11, "Bader_charge_e": -0.81}, "emptiest_Si_site_before_it_was_emptied": {"height_A": -1.81, "neighbours_A": {"Si": [2.5, 2.58, 2.62, 2.8, 2.81, 3.11, 3.17], "Mo": [2.54, 2.54, 2.57, 2.63], "O": [2.86]}, "next_atom_beyond_those_A": 3.69, "Voronoi_volume_A3": 14.6}, "nearest_atom_to_that_site_now_A": 2.46, "P_to_that_A": 2.54, "over_the_lowest_form_eV": {"r²SCAN": 0.02}}, {"form": "C", "P": {"height_A": -1.84, "neighbours_A": {"Mo": [2.46, 2.47, 2.54, 2.64], "Si": [2.55, 2.62, 2.8, 2.9, 3.08, 3.18], "O": [2.93]}, "next_atom_beyond_those_A": 3.72, "Voronoi_volume_A3": 16.4, "from_the_nearest_Si_site_A": 0.06, "Bader_charge_e": -0.72}, "emptiest_Si_site_before_it_was_emptied": {"height_A": -1.82, "neighbours_A": {"Si": [2.5, 2.56, 2.6, 2.65, 2.9, 3.12, 3.14], "Mo": [2.56, 2.59, 2.6, 2.65], "O": [2.89]}, "next_atom_beyond_those_A": 3.71, "Voronoi_volume_A3": 14.5}, "nearest_atom_to_that_site_now_A": 2.51, "P_to_that_A": 2.51, "over_the_lowest_form_eV": {"r²SCAN": 0.08}}, {"form": "D", "P": {"height_A": -4.0, "neighbours_A": {"Mo": [2.52, 2.53, 2.55, 2.6, 2.63], "Si": [2.56, 2.61, 2.63, 2.67, 2.69, 3.2, 3.23, 3.25]}, "next_atom_beyond_those_A": 4.04, "Voronoi_volume_A3": 13.3, "from_the_nearest_Si_site_A": 0.08, "Bader_charge_e": -0.83}, "emptiest_Si_site_before_it_was_emptied": {"height_A": -1.81, "neighbours_A": {"Si": [2.5, 2.58, 2.62, 2.8, 2.81, 3.11, 3.17], "Mo": [2.54, 2.54, 2.57, 2.63], "O": [2.86]}, "next_atom_beyond_those_A": 3.69, "Voronoi_volume_A3": 14.6}, "nearest_atom_to_that_site_now_A": 2.47, "P_to_that_A": 3.04, "over_the_lowest_form_eV": {"r²SCAN": 0.29}}], "main_hops": [{"hop": 1, "between_forms": ["D", "C"], "atoms_that_move_A": [["P", 3.01], ["Si", 2.54]], "P_at_the_top": {"height_A": -2.7, "neighbours_A": {"Si": [2.13, 2.15], "Mo": [2.39, 2.42, 2.49]}, "next_atom_beyond_those_A": 2.81, "Voronoi_volume_A3": 15.9, "Bader_charge_e": -1.56}, "top_over_its_two_ends_eV": {"r²SCAN": [2.4, 2.61]}, "top_over_the_lowest_form_eV": {"r²SCAN": 2.69}}], "lowest_route_along_[-111]": {"hops_in_a_repeat": 27, "repeat_A": {"[-111]": 6.81, "the normal to [-111]": 11.75}, "highest_hop": 1, "migration_barrier_eV": {"r²SCAN": 2.69, "PBEsol": 2.76, "RPBE": 2.61}}, "lowest_route_along_the_normal_to_[-111]": {"hops_in_a_repeat": 27, "repeat_A": {"[-111]": 6.81, "the normal to [-111]": 11.75}, "highest_hop": 1, "migration_barrier_eV": {"r²SCAN": 2.69, "PBEsol": 2.76, "RPBE": 2.61}}}], "result": {"in the perfect crystal": {"migration_barrier_eV": {"r²SCAN": 0.86, "PBEsol": 0.82, "RPBE": 0.77}}, "along [-111]": {"migration_barrier_eV": {"r²SCAN": 2.69, "PBEsol": 2.76, "RPBE": 2.61}}, "along the normal to [-111]": {"migration_barrier_eV": {"r²SCAN": 2.69, "PBEsol": 2.76, "RPBE": 2.61}}, "segregation_energy_eV_negative_if_bound": {"r²SCAN": -1.17, "PBEsol": -1.1, "RPBE": -1.09}, "easiest_top_over_the_lowest_state_in_the_perfect_crystal_eV": {"r²SCAN": 1.52, "PBEsol": 1.65, "RPBE": 1.52}, "easiest_direction_less_the_perfect_crystal_eV": {"r²SCAN": 1.83, "PBEsol": 1.93, "RPBE": 1.84}, "agreement": "The methods agree on the sign. In r²SCAN, PBEsol and RPBE the migration barrier is higher along the interface. They span 0.10 eV, or 5% of the largest.", "with_the_segregation_energy_counted": {"about": "That difference plus the segregation energy is the change in the activation energy of the flux that this defect carries, while it's dilute and in equilibrium with the perfect crystal. A strongly bound one soon fills its sites, and then gains less. Another defect may carry more.", "easiest_direction_less_the_perfect_crystal_eV": {"r²SCAN": 0.66, "PBEsol": 0.83, "RPBE": 0.75}, "agreement": "The methods agree on the sign. In r²SCAN, PBEsol and RPBE that flux has a higher activation energy along the interface. They span 0.17 eV, or 20% of the largest."}, "log10_rates": {"about": "The common logarithm of (kT/h) exp(−E/kT), per second, with that migration barrier as E. The prefactor is assumed, and entropies and correlation are left out, so it may be off by a few powers of ten. It's for a defect that is already there.", "at_100_C": {"easiest direction": {"r²SCAN": -23.4, "PBEsol": -24.4, "RPBE": -22.4, "spread": 2.0}, "perfect crystal": {"r²SCAN": 1.3, "PBEsol": 1.8, "RPBE": 2.5, "spread": 1.2}}, "at_400_C": {"easiest direction": {"r²SCAN": -7.0, "PBEsol": -7.5, "RPBE": -6.4, "spread": 1.1}, "perfect crystal": {"r²SCAN": 6.7, "PBEsol": 7.0, "RPBE": 7.4, "spread": 0.7}}}}, "structures": {"of": "P in place of Si, with one Si vacancy, at the interface, relaxed in r²SCAN", "cell_A": [[13.5521, 0.0, 0.0], [6.7438, 11.755, 0.0], [-0.2335, 0.089, 22.9267]], "interface_at_z_A": 11.46, "symbols": "Mo Mo Mo Mo Mo Mo Mo Mo Mo O O O O O O O O O O O O O O Si Si Si Si Si Si Si Si Si Si Si Si Si Si Si Si Si Si Si Si Si Si Si Si Si Mo Mo Mo Mo Mo Mo Mo Mo Mo Mo Mo Mo Mo Mo Mo Mo Mo Mo Mo Mo Mo Mo Mo Mo Mo Mo Mo Mo Mo Mo Mo Mo Mo Mo Mo Mo O O O O O O O O O O O O O O O O O O O O O O O O O O O O O O O O O O O O O O O O O O O O O O O O O O O O O O O O O O O O O O O O O O O O O O Mo Mo Si Si Si Si Si Si Si Si Si Si Si Si Si Si Si Si Si Si Si Si Si Si Si Si Si Si Si Si Si Si Si Si Si Si Si Si Si Si Si Si Si Si Si Si Si Si Si Si Si Si Si Si Si Si Si Si Si Si Si Si Si Si Si Si Si Si Si Si Si Si Si Si Si Si Si Si Si Si Si Si Si Si Si Si Si Si Si Si Si Si Si Si Si Si Si Si Si Si Si Si Si Si P", "lowest_form_A": [[9.69, 11.63, 0.64], [14.15, 11.67, 0.77], [5.17, 3.84, 0.82], [18.68, 11.58, 0.72], [9.67, 3.85, 0.74], [7.37, 7.8, 0.74], [14.16, 3.92, 0.7], [11.91, 7.84, 0.81], [16.52, 7.82, 0.68], [17.23, 10.8, 21.85], [2.8, 5.29, 21.49], [13.62, 8.91, 21.53], [11.55, 3.5, 20.9], [8.48, 7.14, 22.01], [7.43, 2.56, 21.69], [2.37, 0.24, 21.64], [16.38, 7.92, 21.61], [1.94, 2.75, 22.06], [11.59, 6.01, 21.66], [11.33, 1.36, 22.0], [6.74, 5.06, 21.74], [12.47, 11.17, 21.88], [7.2, 9.37, 21.97], [5.21, 1.28, 0.84], [2.94, 2.71, 0.67], [9.55, 1.26, 0.92], [7.4, 2.48, 0.44], [7.38, 5.06, 0.49], [5.2, 6.38, 0.85], [13.56, 1.62, 1.1], [11.52, 3.01, 22.49], [11.93, 5.32, 0.37], [9.69, 6.48, 0.52], [9.78, 9.14, 0.86], [7.35, 10.4, 0.46], [16.52, 5.21, 0.25], [14.22, 6.48, 0.78], [14.21, 8.98, 0.28], [11.92, 10.47, 0.47], [18.68, 9.07, 0.96], [16.35, 10.42, 0.34], [10.86, 0.27, 20.84], [16.52, 6.66, 20.63], [13.0, 10.16, 20.71], [11.74, 5.02, 20.39], [7.98, 8.31, 20.95], [7.0, 3.8, 20.74], [2.15, 1.63, 20.87], [10.79, 9.74, 3.02], [15.32, 9.73, 3.01], [6.29, 1.89, 3.01], [6.29, 9.72, 3.02], [10.83, 1.87, 2.99], [8.55, 5.82, 2.94], [1.8, 1.88, 2.88], [13.07, 5.84, 2.96], [4.04, 5.83, 3.01], [11.94, 7.76, 5.22], [16.44, 7.77, 5.25], [14.18, 11.69, 5.24], [7.42, 7.76, 5.23], [18.7, 11.68, 5.25], [9.69, 3.85, 5.21], [9.65, 11.71, 5.21], [14.2, 3.84, 5.2], [5.16, 3.85, 5.23], [13.08, 5.8, 7.47], [4.07, 5.83, 7.45], [15.31, 9.73, 7.5], [8.55, 5.78, 7.48], [6.28, 9.69, 7.5], [10.81, 1.92, 7.47], [10.79, 9.72, 7.46], [1.77, 1.89, 7.45], [6.3, 1.89, 7.48], [14.36, 3.87, 9.77], [5.09, 3.88, 9.64], [16.47, 7.69, 9.7], [9.74, 3.84, 9.78], [7.43, 7.67, 9.71], [18.7, 11.68, 9.66], [11.94, 7.74, 9.66], [9.57, 11.66, 9.65], [14.13, 11.73, 9.71], [15.8, 9.7, 12.92], [15.36, 4.98, 13.13], [11.37, 8.17, 13.18], [10.07, 3.7, 11.93], [6.32, 6.66, 12.93], [5.44, 1.38, 12.51], [0.86, 0.08, 12.75], [18.27, 8.79, 12.52], [3.67, 3.44, 12.24], [13.6, 6.99, 12.76], [12.53, 2.02, 12.56], [8.77, 5.88, 12.73], [7.67, 0.28, 13.24], [9.6, 10.22, 12.83], [16.47, 11.46, 14.72], [15.33, 7.01, 14.73], [11.48, 10.34, 14.59], [10.64, 4.86, 14.26], [6.69, 8.84, 14.3], [5.59, 3.42, 14.09], [14.35, 1.9, 14.54], [4.45, 7.34, 14.66], [3.45, 1.72, 14.21], [13.26, 5.28, 14.69], [12.35, 0.16, 14.42], [8.27, 3.64, 14.02], [14.16, 10.08, 14.9], [9.37, 8.57, 14.76], [18.16, 10.55, 16.48], [3.37, 5.75, 16.41], [12.52, 8.97, 16.52], [11.9, 3.88, 16.38], [7.64, 7.42, 16.27], [7.02, 2.32, 16.01], [2.35, 0.66, 16.35], [16.56, 8.4, 16.56], [2.43, 3.31, 16.01], [11.45, 6.51, 16.15], [10.92, 1.41, 16.24], [6.77, 4.96, 15.8], [12.71, 11.66, 16.42], [7.88, 10.07, 16.27], [16.26, 10.36, 18.28], [14.82, 4.88, 17.72], [10.71, 8.08, 18.14], [9.99, 3.14, 17.99], [6.09, 6.3, 17.97], [5.39, 1.8, 18.06], [7.26, 11.71, 18.13], [4.91, 8.73, 18.35], [3.73, 3.89, 18.2], [13.23, 7.03, 18.02], [12.47, 2.1, 18.23], [8.63, 5.4, 17.56], [7.91, 0.78, 17.92], [9.69, 10.56, 18.16], [9.57, 0.62, 19.95], [15.38, 6.71, 19.47], [11.71, 9.82, 19.77], [10.56, 5.32, 19.3], [6.86, 7.81, 19.91], [5.61, 3.51, 19.99], [0.76, 1.68, 20.04], [4.43, 6.68, 19.93], [3.43, 1.95, 19.92], [13.21, 5.13, 19.76], [18.89, 11.82, 19.89], [8.22, 4.06, 19.72], [14.14, 10.84, 19.8], [9.24, 8.92, 20.17], [11.98, 2.53, 10.75], [5.1, 9.14, 10.22], [13.07, 11.02, 2.9], [4.03, 0.56, 2.94], [17.55, 11.03, 2.89], [8.53, 0.55, 3.01], [8.57, 3.2, 2.91], [6.3, 4.48, 2.93], [8.55, 11.03, 2.89], [13.07, 0.47, 3.07], [13.05, 3.3, 2.92], [10.8, 4.5, 2.86], [10.82, 7.13, 2.94], [8.51, 8.41, 2.93], [4.05, 3.23, 2.96], [15.31, 4.53, 2.89], [15.35, 7.15, 2.92], [13.06, 8.45, 2.92], [6.31, 7.11, 2.98], [17.54, 8.42, 3.02], [14.2, 9.08, 5.2], [11.93, 10.38, 5.23], [5.16, 9.08, 5.24], [16.43, 10.37, 5.22], [9.72, 1.25, 5.21], [7.43, 2.54, 5.22], [9.68, 9.08, 5.2], [7.41, 10.36, 5.25], [0.67, 1.25, 5.21], [11.94, 2.55, 5.22], [11.94, 5.16, 5.2], [9.66, 6.44, 5.17], [5.19, 1.24, 5.19], [2.89, 2.54, 5.19], [2.9, 5.17, 5.2], [14.18, 6.46, 5.18], [7.44, 5.16, 5.19], [5.14, 6.46, 5.23], [15.35, 7.08, 7.47], [13.06, 8.42, 7.48], [6.29, 7.1, 7.47], [17.6, 8.45, 7.55], [17.58, 11.03, 7.52], [8.57, 0.59, 7.47], [10.8, 7.1, 7.44], [8.54, 8.39, 7.49], [8.51, 11.01, 7.48], [13.06, 0.59, 7.48], [13.07, 3.2, 7.55], [10.82, 4.47, 7.52], [13.05, 11.04, 7.51], [4.03, 0.57, 7.42], [4.04, 3.24, 7.48], [15.33, 4.5, 7.48], [8.58, 3.2, 7.5], [6.29, 4.49, 7.48], [14.16, 6.48, 9.71], [7.5, 5.08, 9.72], [14.18, 9.12, 9.76], [16.42, 10.42, 9.76], [12.04, 5.06, 9.72], [9.71, 6.43, 9.69], [9.7, 9.02, 9.73], [16.67, 8.82, 11.87], [14.14, 1.29, 9.67], [9.8, 1.27, 9.74], [11.83, 10.36, 9.76], [5.1, 1.24, 9.63], [8.92, 11.37, 11.91], [2.92, 2.43, 9.64], [6.77, 0.6, 11.93], [7.34, 2.58, 9.73], [5.55, 7.9, 13.63], [4.54, 2.5, 13.29], [14.37, 6.06, 13.84], [13.38, 1.06, 13.54], [9.46, 4.47, 13.21], [15.23, 10.82, 13.94], [10.46, 9.33, 13.85], [17.87, 11.78, 15.46], [16.7, 7.12, 15.6], [12.73, 10.27, 15.62], [11.79, 5.13, 15.36], [7.89, 8.73, 15.39], [6.95, 3.58, 14.97], [2.24, 1.88, 15.29], [17.36, 9.51, 17.45], [2.7, 4.45, 17.1], [11.96, 7.62, 17.22], [11.32, 2.63, 17.21], [7.28, 6.0, 16.91], [6.57, 1.23, 17.11], [8.51, 11.19, 17.24], [5.56, 7.4, 19.04], [4.53, 2.77, 19.05], [14.17, 5.94, 18.75], [13.24, 0.96, 19.07], [9.35, 4.47, 18.65], [15.34, 11.51, 18.97], [10.34, 9.36, 19.06], [7.62, 6.7, 11.91], [12.29, 7.59, 11.98], [7.37, 10.28, 9.78], [15.71, 4.06, 11.83], [5.08, 6.45, 9.66]], "top_of_the_easiest_route_A": [[9.69, 11.63, 0.64], [14.15, 11.67, 0.77], [5.17, 3.84, 0.82], [18.68, 11.58, 0.72], [9.67, 3.85, 0.74], [7.37, 7.8, 0.74], [14.16, 3.92, 0.7], [11.91, 7.84, 0.81], [16.52, 7.82, 0.68], [17.23, 10.8, 21.85], [2.8, 5.29, 21.49], [13.62, 8.91, 21.53], [11.55, 3.5, 20.9], [8.48, 7.14, 22.01], [7.43, 2.56, 21.69], [2.37, 0.24, 21.64], [16.38, 7.92, 21.61], [1.94, 2.75, 22.06], [11.59, 6.01, 21.66], [11.33, 1.36, 22.0], [6.74, 5.06, 21.74], [12.47, 11.17, 21.88], [7.2, 9.37, 21.97], [5.21, 1.28, 0.84], [2.94, 2.71, 0.67], [9.55, 1.26, 0.92], [7.4, 2.48, 0.44], [7.38, 5.06, 0.49], [5.2, 6.38, 0.85], [13.56, 1.62, 1.1], [11.52, 3.01, 22.49], [11.93, 5.32, 0.37], [9.69, 6.48, 0.52], [9.78, 9.14, 0.86], [7.35, 10.4, 0.46], [16.52, 5.21, 0.25], [14.22, 6.48, 0.78], [14.21, 8.98, 0.28], [11.92, 10.47, 0.47], [18.68, 9.07, 0.96], [16.35, 10.42, 0.34], [10.86, 0.27, 20.84], [16.52, 6.66, 20.63], [13.0, 10.16, 20.71], [11.74, 5.02, 20.39], [7.98, 8.31, 20.95], [7.0, 3.8, 20.74], [2.15, 1.63, 20.87], [10.79, 9.75, 3.02], [15.32, 9.73, 3.01], [6.28, 1.89, 3.02], [6.29, 9.73, 3.01], [10.83, 1.87, 2.99], [8.55, 5.83, 2.93], [1.79, 1.9, 2.88], [13.07, 5.84, 2.95], [4.03, 5.84, 3.0], [11.93, 7.77, 5.2], [16.44, 7.78, 5.25], [14.17, 11.7, 5.24], [7.41, 7.77, 5.23], [18.69, 11.69, 5.24], [9.68, 3.86, 5.2], [9.62, 11.7, 5.16], [14.2, 3.85, 5.18], [5.17, 3.88, 5.19], [13.06, 5.82, 7.46], [4.01, 5.85, 7.47], [15.31, 9.77, 7.49], [8.54, 5.79, 7.48], [6.28, 9.72, 7.52], [10.8, 1.94, 7.45], [10.79, 9.64, 7.45], [1.73, 1.93, 7.44], [6.28, 1.93, 7.53], [14.23, 3.87, 9.78], [5.1, 3.81, 9.62], [16.45, 7.83, 9.7], [9.72, 3.86, 9.78], [7.43, 7.71, 9.73], [18.72, 11.74, 9.66], [11.96, 7.73, 9.66], [9.6, 11.63, 9.67], [14.2, 11.73, 9.74], [15.81, 9.6, 12.94], [15.4, 4.89, 13.03], [11.39, 8.13, 13.18], [10.09, 3.67, 11.93], [6.39, 6.65, 12.93], [5.57, 1.26, 12.61], [0.85, 0.02, 12.76], [18.27, 8.75, 12.57], [3.69, 3.21, 12.2], [13.63, 6.93, 12.75], [12.52, 2.0, 12.6], [8.83, 5.87, 12.72], [7.82, 0.23, 13.32], [9.62, 10.2, 12.83], [16.6, 11.32, 14.74], [15.44, 6.93, 14.65], [11.56, 10.31, 14.53], [10.71, 4.84, 14.24], [6.74, 8.83, 14.3], [5.63, 3.41, 14.04], [14.45, 1.92, 14.49], [4.55, 7.27, 14.7], [3.56, 1.66, 14.3], [13.34, 5.23, 14.69], [12.45, 0.17, 14.51], [8.31, 3.64, 14.03], [14.23, 10.04, 14.96], [9.43, 8.58, 14.79], [18.24, 10.58, 16.58], [3.38, 5.78, 16.48], [12.5, 8.98, 16.54], [11.92, 3.87, 16.38], [7.67, 7.43, 16.28], [7.03, 2.34, 16.01], [2.34, 0.7, 16.4], [16.61, 8.44, 16.48], [2.47, 3.33, 15.98], [11.51, 6.5, 16.13], [10.89, 1.41, 16.23], [6.78, 4.97, 15.77], [12.72, 11.66, 16.38], [7.91, 10.09, 16.26], [16.24, 10.33, 18.27], [14.82, 4.85, 17.73], [10.72, 8.05, 18.14], [10.01, 3.13, 18.0], [6.11, 6.29, 17.97], [5.4, 1.79, 18.06], [7.29, 11.66, 18.17], [4.88, 8.69, 18.36], [3.74, 3.87, 18.21], [13.25, 7.03, 18.01], [12.48, 2.06, 18.2], [8.63, 5.38, 17.55], [7.92, 0.77, 17.9], [9.72, 10.54, 18.15], [9.58, 0.61, 19.93], [15.39, 6.71, 19.47], [11.72, 9.8, 19.78], [10.56, 5.32, 19.31], [6.86, 7.81, 19.92], [5.61, 3.5, 19.99], [0.76, 1.68, 20.04], [4.44, 6.65, 19.94], [3.44, 1.94, 19.92], [13.21, 5.13, 19.76], [18.9, 11.81, 19.9], [8.22, 4.06, 19.72], [14.13, 10.84, 19.8], [9.24, 8.91, 20.16], [11.93, 2.5, 10.79], [5.19, 9.12, 10.03], [13.06, 11.02, 2.92], [4.03, 0.57, 2.95], [17.55, 11.04, 2.89], [8.52, 0.56, 3.01], [8.57, 3.2, 2.92], [6.31, 4.49, 2.91], [8.55, 11.05, 2.93], [13.07, 0.48, 3.07], [13.04, 3.31, 2.93], [10.8, 4.5, 2.86], [10.82, 7.14, 2.94], [8.51, 8.42, 2.94], [4.04, 3.23, 2.96], [15.31, 4.53, 2.9], [15.35, 7.15, 2.92], [13.06, 8.46, 2.92], [6.31, 7.12, 2.98], [17.53, 8.43, 3.02], [14.18, 9.11, 5.2], [11.89, 10.42, 5.28], [5.16, 9.09, 5.24], [16.42, 10.39, 5.22], [9.7, 1.26, 5.21], [7.42, 2.54, 5.25], [9.67, 9.09, 5.21], [7.41, 10.38, 5.25], [0.66, 1.25, 5.23], [11.94, 2.56, 5.22], [11.94, 5.17, 5.21], [9.66, 6.46, 5.18], [5.16, 1.23, 5.27], [2.88, 2.5, 5.18], [2.88, 5.18, 5.2], [14.17, 6.48, 5.18], [7.44, 5.17, 5.19], [5.15, 6.48, 5.2], [15.31, 7.15, 7.46], [13.06, 8.44, 7.48], [6.28, 7.12, 7.5], [17.59, 8.48, 7.54], [17.58, 11.08, 7.51], [8.55, 0.62, 7.46], [10.8, 7.13, 7.43], [8.55, 8.41, 7.49], [8.61, 11.04, 7.45], [13.07, 0.61, 7.48], [13.06, 3.19, 7.57], [10.8, 4.49, 7.52], [12.98, 11.1, 7.51], [4.01, 3.39, 7.24], [15.28, 4.51, 7.53], [8.55, 3.21, 7.5], [6.29, 4.52, 7.49], [2.9, 5.28, 9.72], [14.18, 6.49, 9.7], [7.44, 5.1, 9.73], [5.12, 6.41, 9.77], [14.19, 9.14, 9.77], [16.45, 10.48, 9.76], [12.04, 5.06, 9.73], [9.74, 6.43, 9.66], [9.72, 9.04, 9.73], [16.72, 8.71, 11.93], [14.17, 1.32, 9.72], [9.8, 1.29, 9.71], [11.83, 10.33, 9.68], [5.35, 1.13, 9.96], [8.93, 11.36, 11.92], [6.92, 0.52, 12.0], [7.4, 2.59, 9.75], [5.6, 7.88, 13.64], [4.61, 2.4, 13.3], [14.44, 5.98, 13.79], [13.42, 1.05, 13.55], [9.51, 4.45, 13.21], [15.33, 10.72, 14.0], [10.5, 9.31, 13.83], [17.94, 11.76, 15.51], [16.76, 7.1, 15.58], [12.76, 10.26, 15.61], [11.85, 5.11, 15.35], [7.94, 8.74, 15.4], [6.97, 3.59, 14.96], [2.3, 1.88, 15.31], [17.37, 9.5, 17.45], [2.71, 4.45, 17.12], [11.98, 7.61, 17.21], [11.33, 2.62, 17.21], [7.29, 6.0, 16.9], [6.58, 1.23, 17.1], [8.52, 11.19, 17.26], [5.56, 7.37, 19.05], [4.54, 2.75, 19.05], [14.18, 5.94, 18.75], [13.25, 0.94, 19.08], [9.35, 4.46, 18.65], [15.34, 11.5, 18.96], [10.35, 9.34, 19.06], [7.69, 6.7, 11.91], [12.33, 7.55, 11.99], [7.4, 10.37, 9.8], [15.75, 3.88, 11.79], [3.75, 1.9, 8.77]]}, "run_times": ["search for forms and paths on the learned potential PET-MAD, 2 runs (259 atoms): 120 to 20,910 s each on 16 vCPUs (AMD EPYC, AMD EPYC 9755).", "r²SCAN relaxations of forms, paths and saddles in the DFT code, 19 runs (259 atoms): 10 to 362 s each on one H100.", "force constants on the learned potential PET-MAD, from which DFT's optimiser starts, 13 runs (259 atoms): 157 to 1,008 s each on 8 vCPUs (AMD EPYC, AMD EPYC 9755, Intel Xeon).", "search for forms and paths on the learned potential PET-MAD, 22 runs (80 to 259 atoms): 2 to 3,725 s each on 8 vCPUs (AMD EPYC, AMD EPYC 9755, Intel Xeon).", "r²SCAN single point, with a search for lower electronic states, in the DFT code, 8 runs (259 to 432 atoms): 50 to 100 s each on one H100.", "PBEsol stresses of the perfect crystal, for its lattice, in the DFT code (3 atoms): 20 s on 16 vCPUs (AMD EPYC).", "PBEsol single point, with a search for lower electronic states, in the DFT code, 5 runs (259 to 432 atoms): 20 to 45 s each on one H100.", "RPBE stresses of the perfect crystal, for its lattice, in the DFT code (3 atoms): 19 s on 16 vCPUs (AMD EPYC).", "RPBE single point, with a search for lower electronic states, in the DFT code, 5 runs (259 to 432 atoms): 22 to 51 s each on one H100.", "PBEsol single point, with a search for lower electronic states, in the DFT code (260 atoms): 483 s on 32 vCPUs (Intel Xeon).", "RPBE single point, with a search for lower electronic states, in the DFT code (260 atoms): 374 s on 32 vCPUs (AMD EPYC).", "r²SCAN relaxations of forms, paths and saddles in the DFT code, 9 runs (80 atoms): 86 to 646 s each on 8 vCPUs (AMD EPYC 9755).", "r²SCAN single point, with a search for lower electronic states, in the DFT code, 12 runs (80 to 81 atoms): 231 to 533 s each on 8 vCPUs (AMD EPYC, AMD EPYC 9755).", "PBEsol single point, with a search for lower electronic states, in the DFT code, 6 runs (80 to 81 atoms): 78 to 254 s each on 8 vCPUs (AMD EPYC, AMD EPYC 9755).", "RPBE single point, with a search for lower electronic states, in the DFT code, 6 runs (80 to 81 atoms): 99 to 342 s each on 8 vCPUs (AMD EPYC, AMD EPYC 9755).", "r²SCAN relaxation (80 atoms): 79 s on 8 vCPUs (AMD EPYC 9755).", "rev-vdW-DF2 stresses of the perfect crystal, for its lattice, in the DFT code (3 atoms): 36 s on 16 vCPUs (Intel Xeon).", "rev-vdW-DF2 single point, with a search for lower electronic states, in the DFT code, 2 runs (80 to 81 atoms): 112 to 173 s each on 8 vCPUs (AMD EPYC, AMD EPYC 9755).", "r²SCAN relaxation (431 atoms): 16 s on one H100.", "rev-vdW-DF2 single point, with a search for lower electronic states, in the DFT code, 2 runs (431 to 432 atoms): 25 to 34 s each on one H100."]}